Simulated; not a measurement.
{"formula": "ScCuSi2", "space_group": "Cmcm", "property": "Bader charges", "method": {"name": "r²SCAN, with Bader's analysis of the density", "program": "our DFT code", "known_error": "In our tests on over 100 crystals, our DFT code's and VASP's mean charges of an element differed by 0.01 e in the median, and by about 0.3 e at most, in perchlorates, where our DFT code's match a calculation with all the electrons."}, "notes": ["Sites are numbered by element in the order of the structure's list, and are given only where an element's atoms differ by 0.05 e or more.", "A Bader charge is not an oxidation state: in a salt it's usually smaller, and in an alloy it also counts how the atoms share the space.", "Our own script averages the atoms' charges, and gives any maximum of the density on a bond between two like atoms of a non-metal or metalloid to those atoms.", "Electrons between the atoms, as in an electride, count as an atom's unless the density has a maximum there."], "values": {"mean_charges_e": {"Sc": 1.54, "Cu": -0.28, "Si": -0.63}, "charges_of_unlike_sites_e": {"Si1": -0.19, "Si2": -1.06}, "mean_basin_volumes_Å3": {"Sc": 11.5, "Cu": 13.6, "Si": 18.2}}, "structure": {"cell": {"a": 3.77, "b": 16.708, "c": 3.906}, "sites": [["Sc", "4c", 0, 0.0989, 0.25], ["Cu", "4c", 0, 0.7484, 0.25], ["Si", "4c", 0, 0.3296, 0.25], ["Si", "4c", 0, 0.465, 0.25]], "relaxed_in": "r²SCAN", "starting_structure": "a calculated one from the Alexandria database"}, "ground_state": {"method": "r²SCAN", "program": "our DFT code", "energy_above_hull_meV_per_atom": 74, "magnetic_order": "none"}, "run_times": {"this_property": ["Our DFT code, r²SCAN single point with Bader charges (8 atoms, 720 k-points): 19 s on 4 vCPUs (AMD EPYC)."]}}